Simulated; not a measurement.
{"what": "One Kr atom of 25 eV hits bare W(110), along the normal, as an ion from a plasma would", "aimed_at": "a point 0.1 Å from the highest W atom", "series": "Other records change one of the energy, the projectile, the angle, the aim and the surface.", "method": "Born–Oppenheimer dynamics on r²SCAN forces from plane-wave PAW DFT in VASP, at a cutoff of 400 eV, with the PAW files W_sv_GW and Kr_GW, the Γ point, Gaussian smearing of 0.2 eV and no dipole correction. Our script moved the atoms by velocity Verlet, with a varying time step. The slab was relaxed in r²SCAN, to forces of 0.03 eV/Å, and starts at rest, with no thermal or zero-point motion. The Kr arrives as a neutral atom with 25 eV far from the surface, and stands for an ion that has been neutralised on its way in. The atoms at the slab's back are on weak springs, with friction and a mass of at least 16 daltons, so that they take up the shock as a deep solid would. Atoms over 5.4 Å to the side of the first contact have a weaker friction, which takes up what would have spread sideways, unless the projectile has touched them or they're off their sites. Spin-polarised states are tried as atoms come loose, but only for H and for those with two or more unpaired electrons when free, and not always for fast ones, which can be taken out from 1 Å beyond a bond's length. If a trial's state is lower, and the atom or group that gains the moment is loose, that gets the difference back as motion, having been pulled back by too high a state. Otherwise the difference is lost. Whatever comes clear of the slab is taken out of the cell, and its energy is corrected for the rest of its way by calculating it and the slab apart. The run ends 60 fs after the last atom had 1 eV or was on its way out, or at a limit of time or steps. It goes on for up to 510 fs after the hardest collision while a halogen, or a projectile heavier than He, is driven in and most of the energy is potential, since it may then rebound. If a bond has changed, an atom other than H is over 2 Å from its place, or the slab has gained or lost an atom, it's then relaxed with its back held, which is a sudden quench.", "surface": "The slab was cut from the bulk crystal, with 5 atomic layers. The lowest 2 are held at the bulk's places. For this impact it was repeated sideways, to 2.17 times the area. The cell is W₁₃₀, over 184 Å², and 8.9 Å thick. Here only 26 atoms count as its back, and the rest are free.", "known_errors": "This is one trajectory, and no yield or mean. The first collision changes smoothly with the aim and the energy, but what leaves and what damage stays can change wholly with a shift of a few tenths of an Å, as a real surface's vibrations would bring. The surface is undamaged, where one under a plasma is soon disordered. The electrons stay in their ground state, so an ion's neutralisation energy and any heating of the electrons are left out. The usual cells' sizes and frictions were tested with the learned potential NEP89 and a ZBL repulsion, on 780 impacts of Ar at 25 to 75 eV on 13 surfaces, against cells of about 800 to 1,500 atoms, which for the amorphous ones were wider but no deeper. The projectile's fate was the same in 97%, and the energy that it kept differed by a mean 0.4% of the impact's. Where either cell lost an atom off its top, both lost as many in about 70%. The counts of broken bonds differed by 28% of their mean. In r²SCAN this method passed our check against measured scattering and trapping of noble gases on Pt and W, which doesn't test damage or sputtering. For Xe of 4 to 14 eV on Pt(111), the 89 of 96 trajectories that left at the measured angles lost a mean 47% of their energy, against 53% measured at 800 K (Rettner, Barker and Bethune, Phys. Rev. Lett. 67, 2183 (1991), read off a later replot). Their mean error was 11% of the loss, and 34% of its larger changes, of which 94% had the right sign. That met the mark that we had set beforehand. Of He atoms of 8, 15 and 25 eV on W(100), in a narrower cell of 64 atoms with the c(2×2) reconstruction, 0 of 32, 4 of 32, 9 of 32 weren't reflected, which a thin slab and a short run overstate, against 1%, 6%, 20% measured (van Gorkum and Kornelsen, Radiat. Eff. 52, 25 (1980)). That met the mark that we had set beforehand.", "depths": "Depths count down from the host's top, which is the highest atom of its own elements in the slab at rest, outside any loose molecule, and are negative above that. Bonds are judged by distance.", "first_atoms_near_the_line_of_flight_in_r²SCAN": [{"atom": "W", "depth_Å": 0.0, "off_the_line_by_Å": 0.1, "bonded_to": "10 W", "its_shortest_bond_Å": 2.67, "Bader_charge_e": -0.06}, {"atom": "W", "depth_Å": 2.15, "off_the_line_by_Å": 1.48, "bonded_to": "14 W", "its_shortest_bond_Å": 2.67, "Bader_charge_e": 0.05}, {"atom": "W", "depth_Å": 2.15, "off_the_line_by_Å": 1.68, "bonded_to": "14 W", "its_shortest_bond_Å": 2.67, "Bader_charge_e": 0.05}, {"atom": "W", "depth_Å": 4.4, "off_the_line_by_Å": 0.1, "bonded_to": "14 W", "its_shortest_bond_Å": 2.74, "Bader_charge_e": 0.01}], "outcome_in_r²SCAN": "The Kr is reflected, and keeps 6.21 eV (24.9% of its energy). Nothing else leaves within 368 fs. No bond is left broken or new.", "the_trajectory_in_r²SCAN": {"fs": 368, "steps": 89, "the_projectile's_greatest_depth_Å": -1.53, "its_closest_approaches_Å": {"W": 1.66}, "what_came_clear": [{"what": "Kr", "through": "the top", "clear_after_fs": 118, "kinetic_energy_far_away_eV": 6.21, "degrees_from_the_normal": 9, "turned_by_degrees": 171, "cost_of_the_rest_of_its_way_when_taken_out_eV": 0.04}], "greatest_kinetic_energy_of_one_of_the_slab's_atoms_eV": {"W": {"in_the_trajectory": 15.42, "from_a_head-on_collision_of_two_free_atoms": 21.51}}, "where_the_energy_is_at_the_end_eV": {"the_motion_of_all_that_left": 6.21, "the_motion_of_all_that_stayed": 6.51, "potential_energy": 7.57, "taken_up_by_friction": 5.04, "lost_by_the_total's_error": -0.34}, "some_steps": {"columns": ["fs", "the projectile's depth, Å", "its kinetic energy, eV", "its nearest atom, Å", "the slab's kinetic energy, eV", "the potential energy, eV"], "rows": [[1.3, -4.4, 25.04, "W 4.40", 0.0, -0.04], [9.8, -3.75, 25.05, "W 3.75", 0.0, -0.05], [18.4, -3.1, 24.98, "W 3.10", 0.0, 0.04], [27.0, -2.45, 24.16, "W 2.45", 0.0, 0.85], [36.2, -1.82, 15.1, "W 1.83", 0.35, 9.51], [42.6, -1.55, 1.45, "W 1.66", 5.15, 18.61], [61.9, -1.96, 5.27, "W 2.78", 12.97, 6.98], [79.8, -2.6, 6.07, "W 3.70", 9.45, 9.73], [97.1, -3.24, 6.25, "W 4.17", 9.05, 9.93], [114.2, -3.89, 6.26, "W 4.69", 6.05, 12.95], [157.8, null, null, null, 5.17, 13.77], [367.8, null, null, null, 6.51, 7.57]]}}, "the_hardest_collision": {"about": "The step with the greatest force on the projectile, before anything had left. Its potential energy counts from the slab at rest and the projectile far away, and is a single point in each method on r²SCAN's structures. ", "fs": 42.6, "depth_Å": -1.55, "nearest_atom": "W", "distance_Å": 1.66, "r²SCAN_force_eV_per_Å": 66.4, "the_projectile's_kinetic_energy_eV": 1.45, "potential_energy_eV": {"r²SCAN": 18.61, "r²SCAN+rVV10": 18.36, "PBEsol": 17.68, "RPBE": 19.31}, "the_methods'_spread": "1.63 eV, which is 7% of the impact's energy"}, "starting_structure": {"about": "36 atoms at and beneath the first contact, relaxed in r²SCAN. All places are in Cartesian Å, with x and y from the aim, and z from the host's top. The line of flight crosses x = y = 0 at z = 0.00.", "cell": [[8.579, -10.784, 0.0], [13.821, 4.044, 0.0], [0.0, 0.0, 22.9]], "atoms": ["W -0.09 -0.03 0.00", "W 2.29 -1.38 0.00", "W 0.38 2.66 0.00", "W -0.57 -2.73 0.00", "W -2.48 1.31 0.00", "W 2.77 1.31 0.00", "W -2.95 -1.38 0.00", "W 1.81 -4.08 0.00", "W -2.00 4.01 0.00", "W 5.15 -0.03 0.00", "W 3.24 4.01 0.00", "W -3.43 -4.08 0.00", "W -5.34 -0.03 0.00", "W 4.67 -2.73 0.00", "W 0.86 5.36 0.00", "W 1.34 0.64 -2.15", "W -1.52 -0.71 -2.15", "W 0.86 -2.06 -2.15", "W -1.05 1.99 -2.15", "W 3.72 -0.71 -2.15", "W 1.81 3.34 -2.15", "W -2.00 -3.40 -2.15", "W -3.91 0.64 -2.15", "W 4.20 1.99 -2.15", "W 3.24 -3.40 -2.15", "W -0.57 4.68 -2.15", "W 0.38 -4.75 -2.15", "W -3.43 3.34 -2.15", "W -4.38 -2.06 -2.15", "W -0.09 -0.03 -4.40", "W 2.29 -1.38 -4.40", "W 0.38 2.66 -4.40", "W -0.57 -2.73 -4.40", "W -2.48 1.31 -4.40", "W 2.77 1.31 -4.40", "W -2.95 -1.38 -4.40"]}, "run_times": ["r²SCAN relaxation in VASP, 2 runs (130 atoms): 6,508 to 8,967 s each on 32 vCPUs (AMD EPYC).", "single points of a free atom or molecule in VASP, in several spin states (r²SCAN) (1 atoms): 33 s on 16 vCPUs (AMD EPYC).", "a leg of a r²SCAN trajectory in VASP, 3 runs (131 atoms): 2,097 to 12,545 s each on 32 vCPUs (AMD EPYC).", "single points in VASP (r²SCAN, r²SCAN+rVV10, PBEsol, RPBE), 2 runs (130 to 131 atoms): 1,461 to 1,585 s each on 32 vCPUs (AMD EPYC, Intel Xeon).", "single points of a free atom or molecule in VASP, in several spin states (r²SCAN, r²SCAN+rVV10, PBEsol, RPBE) (1 atoms): 46 s on 16 vCPUs (AMD EPYC).", "r²SCAN single point in VASP, with Bader's charges by critic2 (130 atoms): 938 s on 32 vCPUs (AMD EPYC)."]}